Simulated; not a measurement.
{"material": "amorphous Ti₀.₈Ga₀.₂O₁.₉ on GaN", "family": "amorphous insulators on GaN and silicon carbide", "design": {"channel": "GaN", "host": "Ti", "guest": "Ga", "share": 0.2, "nitrogen": 0}, "what": "one periodic stack of amorphous Ti₀.₈Ga₀.₂O₁.₉ and GaN(0001), with two interfaces", "formula": "Ga128Ti32H18N120O85", "method": "Quenched from the melt with the learned potential PET-MAD, and partly relaxed in r²SCAN with the channel's inner planes held. The barriers use this stack's line-up, HSE06 edges for the channel, and dielectric-dependent PBE0 edges for the vibrating glass. The channel is two mirrored halves, whose backs are capped with hydrogen and face each other across a gap.", "check_against_measurements": {"summary": "Barriers for holes were compared with 18 photoemission values from three groups, mostly of simple oxides on GaN. A change of insulator within one group's values was 0.63 eV off, against 1.03 eV for predicting no change, but among the metal oxides alone it was hardly better than predicting no change. Barriers for electrons failed the same check (1.6 eV off, no better than no change), and oxynitrides, the interface's own dipole and the other properties are unchecked.", "properties": {"barrier for holes": {"bar": "missed, with an error in a change of 0.63 eV, where 0.5 was allowed and predicting no change gives 1.03", "least_change_taken_as_resolved": "0.65 eV"}}, "failed": {"barrier for electrons": "an error in a change of 1.63 eV, against a bar of 0.50 and 1.60 for predicting no change"}}, "known_limit": "Against 12 measured cases on GaN and SiC, ten of this method's conduction edges were within about 0.8 eV, as often high as low. MgO's was about 3 eV too low, and that of an oxide of Al and Ti 1.5 eV too high. So a change in the barrier for electrons between insulators was no better than predicting none.", "caveats": ["By our own rule, a cell is partly crystallised if its cations' strongest Bragg peak is over half a perfect crystal's. Glassy ones have 0.15 to 0.4 of it, and some lie between.", "The hybrid's gaps of these glasses can miss those of real films by about 2 eV either way. Silica's is 9.9 eV against a measured 8.9 (Afanas'ev and Stesmans, 2000), and MgO's barriers on GaN are 2.3 eV for holes and 0.1 for electrons, against a measured 1.2 and 2.8 (Supardan and colleagues, 2019)."], "against_photoemission": "This very pair wasn't compared. In the check's TiO₂ on GaN, the insulator's conduction edge over the channel's valence edge is 0.53 eV above one group's measured value, and the barrier for holes is 0.34 eV above one group's measured value. This design may miss by another amount.", "quench_ps": 13.8, "partly_crystallised": false, "strongest_bragg_peak_of_the_cations": 0.24, "barriers_ev": {"electrons": 0.589, "holes": 1.09}, "r2scan_gap_at_one_k_point_ev": 2.334, "largest_force_left_ev_angstrom": 0.088, "structure_from_learned_potential": {"lattice_angstrom": [[9.567, 5.524, 0.0], [-9.567, 5.524, 0.0], [0.0, 0.0, 46.366]], "sites_fractional": [["Ga", 0.0006, 0.5033, 0.6035], ["Ga", 0.1706, 0.8385, 0.6058], ["Ga", 0.0001, 0.0043, 0.6069], ["Ga", 0.1615, 0.3325, 0.6044], ["Ga", 0.3395, 0.6679, 0.6063], ["Ga", 0.3361, 0.169, 0.603], ["Ga", 0.4984, 0.5006, 0.6067], ["Ga", 0.6698, 0.838, 0.6044], ["Ga", 0.5011, 0.0024, 0.6037], ["Ga", 0.6662, 0.3395, 0.6034], ["Ga", 0.8368, 0.6727, 0.6051], ["Ga", 0.8309, 0.1719, 0.6042], ["N", 0.1718, 0.6701, 0.5929], ["N", 0.3352, 0.0008, 0.5898], ["N", 0.1665, 0.1669, 0.5916], ["N", 0.3313, 0.4979, 0.5919], ["N", 0.5018, 0.8353, 0.5911], ["N", 0.5005, 0.3388, 0.5906], ["N", 0.6658, 0.6686, 0.5919], ["N", 0.836, 0.0066, 0.5912], ["N", 0.6646, 0.1711, 0.5905], ["N", 0.8356, 0.5069, 0.5904], ["N", 0.0036, 0.8394, 0.5922], ["N", 0.9972, 0.3357, 0.5901], ["Ga", 0.1681, 0.6676, 0.5498], ["Ga", 0.3335, 0.9997, 0.5486], ["Ga", 0.166, 0.1661, 0.5494], ["Ga", 0.3334, 0.4996, 0.5496], ["Ga", 0.5001, 0.8333, 0.5491], ["Ga", 0.5002, 0.3346, 0.5488], ["Ga", 0.6663, 0.6664, 0.5496], ["Ga", 0.8342, 0.001, 0.5492], ["Ga", 0.6664, 0.1671, 0.5487], ["Ga", 0.8337, 0.5012, 0.5487], ["Ga", 0.0007, 0.8345, 0.5497], ["Ga", 0.9995, 0.3334, 0.5486], ["N", 0.0, 0.5, 0.5353], ["N", 0.1667, 0.8333, 0.5353], ["N", 0.0, 0.0, 0.5353], ["N", 0.1667, 0.3333, 0.5353], ["N", 0.3333, 0.6667, 0.5353], ["N", 0.3333, 0.1667, 0.5353], ["N", 0.5, 0.5, 0.5353], ["N", 0.6667, 0.8333, 0.5353], ["N", 0.5, 0.0, 0.5353], ["N", 0.6667, 0.3333, 0.5353], ["N", 0.8333, 0.6667, 0.5353], ["N", 0.8333, 0.1667, 0.5353], ["Ga", 0.0, 0.5, 0.4931], ["Ga", 0.1667, 0.8333, 0.4931], ["Ga", 0.0, 0.0, 0.4931], ["Ga", 0.1667, 0.3333, 0.4931], ["Ga", 0.3333, 0.6667, 0.4931], ["Ga", 0.3333, 0.1667, 0.4931], ["Ga", 0.5, 0.5, 0.4931], ["Ga", 0.6667, 0.8333, 0.4931], ["Ga", 0.5, 0.0, 0.4931], ["Ga", 0.6667, 0.3333, 0.4931], ["Ga", 0.8333, 0.6667, 0.4931], ["Ga", 0.8333, 0.1667, 0.4931], ["N", 0.1667, 0.6667, 0.4793], ["N", 0.3333, 1.0, 0.4793], ["N", 0.1667, 0.1667, 0.4793], ["N", 0.3333, 0.5, 0.4793], ["N", 0.5, 0.8333, 0.4793], ["N", 0.5, 0.3333, 0.4793], ["N", 0.6667, 0.6667, 0.4793], ["N", 0.8333, 1.0, 0.4793], ["N", 0.6667, 0.1667, 0.4793], ["N", 0.8333, 0.5, 0.4793], ["N", 0.0, 0.8333, 0.4793], ["N", 1.0, 0.3333, 0.4793], ["Ga", 0.1667, 0.6667, 0.4371], ["Ga", 0.3333, 1.0, 0.4371], ["Ga", 0.1667, 0.1667, 0.4371], ["Ga", 0.3333, 0.5, 0.4371], ["Ga", 0.5, 0.8333, 0.4371], ["Ga", 0.5, 0.3333, 0.4371], ["Ga", 0.6667, 0.6667, 0.4371], ["Ga", 0.8333, 1.0, 0.4371], ["Ga", 0.6667, 0.1667, 0.4371], ["Ga", 0.8333, 0.5, 0.4371], ["Ga", 0.0, 0.8333, 0.4371], ["Ga", 1.0, 0.3333, 0.4371], ["N", 0.0, 0.5, 0.4233], ["N", 0.1667, 0.8333, 0.4233], ["N", 0.0, 0.0, 0.4233], ["N", 0.1667, 0.3333, 0.4233], ["N", 0.3333, 0.6667, 0.4233], ["N", 0.3333, 0.1667, 0.4233], ["N", 0.5, 0.5, 0.4233], ["N", 0.6667, 0.8333, 0.4233], ["N", 0.5, 0.0, 0.4233], ["N", 0.6667, 0.3333, 0.4233], ["N", 0.8333, 0.6667, 0.4233], ["N", 0.8333, 0.1667, 0.4233], ["Ga", 0.0, 0.5, 0.3811], ["Ga", 0.1667, 0.8333, 0.3811], ["Ga", 0.0, 0.0, 0.3811], ["Ga", 0.1667, 0.3333, 0.3811], ["Ga", 0.3333, 0.6667, 0.3811], ["Ga", 0.3333, 0.1667, 0.3811], ["Ga", 0.5, 0.5, 0.3811], ["Ga", 0.6667, 0.8333, 0.3811], ["Ga", 0.5, 0.0, 0.3811], ["Ga", 0.6667, 0.3333, 0.3811], ["Ga", 0.8333, 0.6667, 0.3811], ["Ga", 0.8333, 0.1667, 0.3811], ["N", 0.1667, 0.6667, 0.3673], ["N", 0.3333, 1.0, 0.3673], ["N", 0.1667, 0.1667, 0.3673], ["N", 0.3333, 0.5, 0.3673], ["N", 0.5, 0.8333, 0.3673], ["N", 0.5, 0.3333, 0.3673], ["N", 0.6667, 0.6667, 0.3673], ["N", 0.8333, 1.0, 0.3673], ["N", 0.6667, 0.1667, 0.3673], ["N", 0.8333, 0.5, 0.3673], ["N", 0.0, 0.8333, 0.3673], ["N", 1.0, 0.3333, 0.3673], ["H", 0.3333, 1.0, 0.3453], ["H", 0.1667, 0.1667, 0.3453], ["H", 0.3333, 0.5, 0.3453], ["H", 0.5, 0.8333, 0.3453], ["H", 0.6667, 0.6667, 0.3453], ["H", 0.6667, 0.1667, 0.3453], ["H", 0.8333, 0.5, 0.3453], ["H", 0.0, 0.8333, 0.3453], ["H", 1.0, 0.3333, 0.3453], ["Ga", 0.9993, 0.4987, 0.9982], ["Ga", 0.1616, 0.8306, 0.0015], ["Ga", 0.9992, 0.0037, 0.9995], ["Ga", 0.1657, 0.3322, 0.0008], ["Ga", 0.3313, 0.6646, 0.0028], ["Ga", 0.3297, 0.1664, 0.9995], ["Ga", 0.5008, 0.5021, 0.002], ["Ga", 0.6673, 0.8339, 0.0004], ["Ga", 0.4921, 0.9983, 0.9984], ["Ga", 0.6601, 0.3309, 0.0007], ["Ga", 0.8281, 0.6643, 0.9984], ["Ga", 0.828, 0.1653, 0.9987], ["N", 0.1622, 0.6629, 0.0148], ["N", 0.3284, 0.9995, 0.0141], ["N", 0.1648, 0.166, 0.0145], ["N", 0.3314, 0.4988, 0.0151], ["N", 0.4999, 0.8351, 0.0133], ["N", 0.4945, 0.3325, 0.0144], ["N", 0.6672, 0.6689, 0.015], ["N", 0.8321, 0.0023, 0.0137], ["N", 0.6612, 0.1617, 0.0136], ["N", 0.8321, 0.4992, 0.0126], ["N", 0.9944, 0.8332, 0.0126], ["N", 0.9962, 0.3307, 0.0128], ["Ga", 0.1654, 0.6655, 0.0563], ["Ga", 0.3333, 0.0004, 0.0559], ["Ga", 0.1667, 0.1664, 0.056], ["Ga", 0.3331, 0.4995, 0.0566], ["Ga", 0.5008, 0.8345, 0.0557], ["Ga", 0.499, 0.3328, 0.0561], ["Ga", 0.6674, 0.6673, 0.0563], ["Ga", 0.8335, 0.0008, 0.0557], ["Ga", 0.666, 0.1654, 0.0555], ["Ga", 0.8337, 0.5003, 0.0551], ["Ga", 0.9987, 0.8334, 0.0554], ["Ga", 0.9993, 0.3329, 0.0553], ["N", 0.0, 0.5, 0.0698], ["N", 0.1667, 0.8333, 0.0698], ["N", 0.0, 0.0, 0.0698], ["N", 0.1667, 0.3333, 0.0698], ["N", 0.3333, 0.6667, 0.0698], ["N", 0.3333, 0.1667, 0.0698], ["N", 0.5, 0.5, 0.0698], ["N", 0.6667, 0.8333, 0.0698], ["N", 0.5, 0.0, 0.0698], ["N", 0.6667, 0.3333, 0.0698], ["N", 0.8333, 0.6667, 0.0698], ["N", 0.8333, 0.1667, 0.0698], ["Ga", 0.0, 0.5, 0.112], ["Ga", 0.1667, 0.8333, 0.112], ["Ga", 0.0, 0.0, 0.112], ["Ga", 0.1667, 0.3333, 0.112], ["Ga", 0.3333, 0.6667, 0.112], ["Ga", 0.3333, 0.1667, 0.112], ["Ga", 0.5, 0.5, 0.112], ["Ga", 0.6667, 0.8333, 0.112], ["Ga", 0.5, 0.0, 0.112], ["Ga", 0.6667, 0.3333, 0.112], ["Ga", 0.8333, 0.6667, 0.112], ["Ga", 0.8333, 0.1667, 0.112], ["N", 0.1667, 0.6667, 0.1258], ["N", 0.3333, 1.0, 0.1258], ["N", 0.1667, 0.1667, 0.1258], ["N", 0.3333, 0.5, 0.1258], ["N", 0.5, 0.8333, 0.1258], ["N", 0.5, 0.3333, 0.1258], ["N", 0.6667, 0.6667, 0.1258], ["N", 0.8333, 1.0, 0.1258], ["N", 0.6667, 0.1667, 0.1258], ["N", 0.8333, 0.5, 0.1258], ["N", 0.0, 0.8333, 0.1258], ["N", 1.0, 0.3333, 0.1258], ["Ga", 0.1667, 0.6667, 0.168], ["Ga", 0.3333, 1.0, 0.168], ["Ga", 0.1667, 0.1667, 0.168], ["Ga", 0.3333, 0.5, 0.168], ["Ga", 0.5, 0.8333, 0.168], ["Ga", 0.5, 0.3333, 0.168], ["Ga", 0.6667, 0.6667, 0.168], ["Ga", 0.8333, 1.0, 0.168], ["Ga", 0.6667, 0.1667, 0.168], ["Ga", 0.8333, 0.5, 0.168], ["Ga", 0.0, 0.8333, 0.168], ["Ga", 1.0, 0.3333, 0.168], ["N", 0.0, 0.5, 0.1818], ["N", 0.1667, 0.8333, 0.1818], ["N", 0.0, 0.0, 0.1818], ["N", 0.1667, 0.3333, 0.1818], ["N", 0.3333, 0.6667, 0.1818], ["N", 0.3333, 0.1667, 0.1818], ["N", 0.5, 0.5, 0.1818], ["N", 0.6667, 0.8333, 0.1818], ["N", 0.5, 0.0, 0.1818], ["N", 0.6667, 0.3333, 0.1818], ["N", 0.8333, 0.6667, 0.1818], ["N", 0.8333, 0.1667, 0.1818], ["Ga", 0.0, 0.5, 0.2241], ["Ga", 0.1667, 0.8333, 0.2241], ["Ga", 0.0, 0.0, 0.2241], ["Ga", 0.1667, 0.3333, 0.2241], ["Ga", 0.3333, 0.6667, 0.2241], ["Ga", 0.3333, 0.1667, 0.2241], ["Ga", 0.5, 0.5, 0.2241], ["Ga", 0.6667, 0.8333, 0.2241], ["Ga", 0.5, 0.0, 0.2241], ["Ga", 0.6667, 0.3333, 0.2241], ["Ga", 0.8333, 0.6667, 0.2241], ["Ga", 0.8333, 0.1667, 0.2241], ["N", 0.1667, 0.6667, 0.2379], ["N", 0.3333, 1.0, 0.2379], ["N", 0.1667, 0.1667, 0.2379], ["N", 0.3333, 0.5, 0.2379], ["N", 0.5, 0.8333, 0.2379], ["N", 0.5, 0.3333, 0.2379], ["N", 0.6667, 0.6667, 0.2379], ["N", 0.8333, 1.0, 0.2379], ["N", 0.6667, 0.1667, 0.2379], ["N", 0.8333, 0.5, 0.2379], ["N", 0.0, 0.8333, 0.2379], ["N", 1.0, 0.3333, 0.2379], ["H", 0.3333, 1.0, 0.2599], ["H", 0.1667, 0.1667, 0.2599], ["H", 0.3333, 0.5, 0.2599], ["H", 0.5, 0.8333, 0.2599], ["H", 0.6667, 0.6667, 0.2599], ["H", 0.6667, 0.1667, 0.2599], ["H", 0.8333, 0.5, 0.2599], ["H", 0.0, 0.8333, 0.2599], ["H", 1.0, 0.3333, 0.2599], ["O", 0.6515, 0.2476, 0.8169], ["O", 0.5046, 0.9968, 0.6446], ["O", 0.7097, 0.902, 0.7998], ["O", 0.301, 0.1482, 0.9597], ["O", 0.9738, 0.0032, 0.6473], ["Ti", 0.1167, 0.305, 0.8199], ["O", 0.8664, 0.3449, 0.7433], ["O", 0.9795, 0.6548, 0.8968], ["O", 0.8179, 0.0437, 0.6883], ["Ti", 0.8324, 0.4838, 0.7293], ["Ti", 0.6082, 0.0657, 0.8841], ["Ti", 0.0516, 0.1324, 0.769], ["O", 0.8008, 0.8368, 0.9127], ["O", 0.388, 0.5026, 0.7592], ["Ti", 0.5854, 0.5502, 0.7502], ["O", 0.1972, 0.6539, 0.9142], ["Ti", 0.6686, 0.6741, 0.9378], ["Ga", 0.1451, 0.737, 0.7358], ["Ti", 0.2568, 0.1554, 0.865], ["O", 0.4717, 0.4486, 0.7154], ["O", 0.5646, 0.1465, 0.9148], ["Ti", 0.8407, 0.0038, 0.9371], ["O", 0.4197, 0.3325, 0.8707], ["O", 0.3639, 0.5596, 0.8634], ["O", 0.9539, 0.8955, 0.7023], ["O", 0.9596, 0.9446, 0.7696], ["O", 0.5337, 0.8106, 0.6905], ["Ti", 0.7273, 0.8721, 0.8792], ["O", 0.3009, 0.3864, 0.9145], ["Ti", 0.2949, 0.3812, 0.7271], ["O", 0.7733, 0.4537, 0.6909], ["O", 0.943, 0.3071, 0.6906], ["O", 0.5088, 0.4975, 0.6471], ["O", 0.1344, 0.2242, 0.8583], ["O", 0.4739, 0.0573, 0.8602], ["Ti", 0.464, 0.615, 0.6732], ["O", 0.2689, 0.1394, 0.9078], ["O", 0.1937, 0.4737, 0.8016], ["O", 0.9209, 0.1213, 0.7389], ["O", 0.3008, 0.914, 0.9122], ["O", 0.8365, 0.686, 0.6449], ["O", 0.1065, 0.2957, 0.6421], ["Ti", 0.4716, 0.1113, 0.8242], ["O", 0.0458, 0.5867, 0.7104], ["Ti", 0.6535, 0.988, 0.6668], ["Ga", 0.3526, 0.5217, 0.9445], ["Ti", 0.7934, 0.5237, 0.8915], ["O", 0.3885, 0.6562, 0.6442], ["O", 0.6866, 0.3703, 0.6429], ["O", 0.9771, 0.4825, 0.6433], ["O", 0.4687, 0.7841, 0.7567], ["O", 0.6932, 0.8691, 0.644], ["Ti", 0.6303, 0.7258, 0.8146], ["O", 0.3221, 0.8386, 0.7175], ["O", 0.2082, 0.1859, 0.7432], ["O", 0.6471, 0.546, 0.9034], ["Ti", 0.91, 0.8168, 0.7403], ["Ti", 0.1661, 0.8071, 0.8842], ["O", 0.1604, 0.1896, 0.8011], ["O", 0.3031, 0.0633, 0.6956], ["O", 0.5491, 0.87, 0.8692], ["O", 0.8028, 0.1507, 0.9575], ["Ti", 0.4459, 0.4885, 0.8887], ["O", 0.2467, 0.7497, 0.8559], ["O", 0.0009, 0.4791, 0.9586], ["O", 0.7033, 0.8485, 0.9605], ["Ti", 0.8197, 0.3467, 0.8336], ["Ti", 0.8066, 0.157, 0.7223], ["Ga", 0.3883, 0.0891, 0.9327], ["Ti", 0.3494, 0.0156, 0.6606], ["O", 0.327, 0.6592, 0.9626], ["O", 0.9281, 0.66, 0.7465], ["O", 0.004, 0.0475, 0.9603], ["O", 0.7915, 0.6527, 0.9593], ["O", 0.2894, 0.5057, 0.6952], ["O", 0.6167, 0.5958, 0.7911], ["O", 0.9204, 0.4474, 0.8011], ["Ti", 0.1778, 0.1979, 0.9341], ["O", 0.1522, 0.9439, 0.869], ["O", 0.6159, 0.2898, 0.9633], ["O", 0.6673, 0.6725, 0.6833], ["O", 0.5119, 0.5401, 0.9631], ["O", 0.328, 0.141, 0.8299], ["O", 0.1282, 0.8987, 0.7376], ["Ti", 0.4975, 0.8948, 0.7209], ["O", 0.7926, 0.4679, 0.8552], ["O", 0.9796, 0.3154, 0.8426], ["O", 0.8087, 0.403, 0.9157], ["O", 0.9797, 0.2445, 0.7885], ["Ga", 0.7164, 0.2447, 0.9404], ["O", 0.3635, 0.1581, 0.6414], ["Ti", 0.2858, 0.7906, 0.9438], ["O", 0.0145, 0.3631, 0.9006], ["Ga", 0.3286, 0.6186, 0.7769], ["O", 0.7274, 0.0187, 0.9076], ["O", 0.6713, 0.4473, 0.7471], ["O", 0.4362, 0.9664, 0.9596], ["Ga", 0.6848, 0.5278, 0.6641], ["O", 0.4976, 0.6458, 0.9166], ["O", 0.7639, 0.2018, 0.8677], ["Ti", 0.9576, 0.2075, 0.8772], ["Ti", 0.0184, 0.5062, 0.9205], ["O", 0.6707, 0.7214, 0.8526], ["O", 0.4479, 0.7144, 0.8117], ["O", 0.203, 0.3456, 0.9617], ["Ti", 0.835, 0.3571, 0.6619], ["O", 0.7958, 0.1786, 0.6443], ["O", 0.1691, 0.6305, 0.7654], ["O", 0.1482, 0.7895, 0.9626], ["O", 0.8617, 0.0155, 0.8618], ["Ga", 0.8307, 0.8329, 0.6676], ["Ti", 0.579, 0.9294, 0.7817], ["Ti", 0.0064, 0.1709, 0.6686], ["O", 0.4634, 0.9762, 0.7998], ["Ga", 0.1075, 0.4653, 0.7054], ["O", 0.2042, 0.868, 0.6449], ["Ti", 0.0251, 0.4261, 0.7743], ["Ti", 0.3921, 0.7237, 0.8512], ["O", 0.0102, 0.1341, 0.9122], ["Ti", 0.1561, 0.0447, 0.7132], ["O", 0.1333, 0.3959, 0.7404], ["O", 0.7176, 0.7246, 0.7403], ["O", 0.6503, 0.0383, 0.7494], ["O", 0.1398, 0.1982, 0.6936], ["O", 0.6079, 0.0692, 0.6986]]}, "structure_after_r2scan": {"lattice_angstrom": [[9.567, 5.524, 0.0], [-9.567, 5.524, 0.0], [0.0, 0.0, 46.366]], "sites_fractional": [["Ga", 0.9993, 0.5004, 0.6036], ["Ga", 0.169, 0.8358, 0.6055], ["Ga", 0.9984, 0.0005, 0.6069], ["Ga", 0.1605, 0.3293, 0.6048], ["Ga", 0.3377, 0.6651, 0.6061], ["Ga", 0.3353, 0.167, 0.6033], ["Ga", 0.4977, 0.4982, 0.6063], ["Ga", 0.6684, 0.835, 0.6047], ["Ga", 0.5006, 0.9998, 0.6037], ["Ga", 0.6657, 0.3366, 0.6041], ["Ga", 0.835, 0.6692, 0.6055], ["Ga", 0.83, 0.1692, 0.6045], ["N", 0.1702, 0.6674, 0.5928], ["N", 0.3347, 0.9989, 0.59], ["N", 0.1653, 0.1639, 0.5918], ["N", 0.3301, 0.4952, 0.5919], ["N", 0.5009, 0.8327, 0.5912], ["N", 0.5004, 0.3363, 0.5907], ["N", 0.6653, 0.6666, 0.5918], ["N", 0.8345, 0.0039, 0.5914], ["N", 0.6642, 0.1689, 0.5907], ["N", 0.8346, 0.5041, 0.5906], ["N", 0.0017, 0.8361, 0.5922], ["N", 0.9965, 0.3331, 0.5903], ["Ga", 0.1677, 0.6672, 0.5497], ["Ga", 0.3336, 0.9997, 0.5487], ["Ga", 0.1659, 0.1658, 0.5495], ["Ga", 0.3331, 0.4992, 0.5496], ["Ga", 0.5001, 0.8331, 0.5491], ["Ga", 0.5003, 0.3343, 0.549], ["Ga", 0.6663, 0.6663, 0.5496], ["Ga", 0.8339, 0.0008, 0.5494], ["Ga", 0.6663, 0.1671, 0.5488], ["Ga", 0.8335, 0.5009, 0.5489], ["Ga", 0.0003, 0.834, 0.5497], ["Ga", 0.9994, 0.333, 0.5487], ["N", 0.0, 0.5, 0.5353], ["N", 0.1667, 0.8333, 0.5353], ["N", 0.0, 0.0, 0.5353], ["N", 0.1667, 0.3333, 0.5353], ["N", 0.3333, 0.6667, 0.5353], ["N", 0.3333, 0.1667, 0.5353], ["N", 0.5, 0.5, 0.5353], ["N", 0.6667, 0.8333, 0.5353], ["N", 0.5, 0.0, 0.5353], ["N", 0.6667, 0.3333, 0.5353], ["N", 0.8333, 0.6667, 0.5353], ["N", 0.8333, 0.1667, 0.5353], ["Ga", 0.0, 0.5, 0.4931], ["Ga", 0.1667, 0.8333, 0.4931], ["Ga", 0.0, 0.0, 0.4931], ["Ga", 0.1667, 0.3333, 0.4931], ["Ga", 0.3333, 0.6667, 0.4931], ["Ga", 0.3333, 0.1667, 0.4931], ["Ga", 0.5, 0.5, 0.4931], ["Ga", 0.6667, 0.8333, 0.4931], ["Ga", 0.5, 0.0, 0.4931], ["Ga", 0.6667, 0.3333, 0.4931], ["Ga", 0.8333, 0.6667, 0.4931], ["Ga", 0.8333, 0.1667, 0.4931], ["N", 0.1667, 0.6667, 0.4793], ["N", 0.3333, 1.0, 0.4793], ["N", 0.1667, 0.1667, 0.4793], ["N", 0.3333, 0.5, 0.4793], ["N", 0.5, 0.8333, 0.4793], ["N", 0.5, 0.3333, 0.4793], ["N", 0.6667, 0.6667, 0.4793], ["N", 0.8333, 1.0, 0.4793], ["N", 0.6667, 0.1667, 0.4793], ["N", 0.8333, 0.5, 0.4793], ["N", 0.0, 0.8333, 0.4793], ["N", 1.0, 0.3333, 0.4793], ["Ga", 0.1667, 0.6667, 0.4371], ["Ga", 0.3333, 1.0, 0.4371], ["Ga", 0.1667, 0.1667, 0.4371], ["Ga", 0.3333, 0.5, 0.4371], ["Ga", 0.5, 0.8333, 0.4371], ["Ga", 0.5, 0.3333, 0.4371], ["Ga", 0.6667, 0.6667, 0.4371], ["Ga", 0.8333, 1.0, 0.4371], ["Ga", 0.6667, 0.1667, 0.4371], ["Ga", 0.8333, 0.5, 0.4371], ["Ga", 0.0, 0.8333, 0.4371], ["Ga", 1.0, 0.3333, 0.4371], ["N", 0.0, 0.5, 0.4233], ["N", 0.1667, 0.8333, 0.4233], ["N", 0.0, 0.0, 0.4233], ["N", 0.1667, 0.3333, 0.4233], ["N", 0.3333, 0.6667, 0.4233], ["N", 0.3333, 0.1667, 0.4233], ["N", 0.5, 0.5, 0.4233], ["N", 0.6667, 0.8333, 0.4233], ["N", 0.5, 0.0, 0.4233], ["N", 0.6667, 0.3333, 0.4233], ["N", 0.8333, 0.6667, 0.4233], ["N", 0.8333, 0.1667, 0.4233], ["Ga", 0.0, 0.5, 0.3811], ["Ga", 0.1667, 0.8333, 0.3811], ["Ga", 0.0, 0.0, 0.3811], ["Ga", 0.1667, 0.3333, 0.3811], ["Ga", 0.3333, 0.6667, 0.3811], ["Ga", 0.3333, 0.1667, 0.3811], ["Ga", 0.5, 0.5, 0.3811], ["Ga", 0.6667, 0.8333, 0.3811], ["Ga", 0.5, 0.0, 0.3811], ["Ga", 0.6667, 0.3333, 0.3811], ["Ga", 0.8333, 0.6667, 0.3811], ["Ga", 0.8333, 0.1667, 0.3811], ["N", 0.1667, 0.6667, 0.3673], ["N", 0.3333, 1.0, 0.3673], ["N", 0.1667, 0.1667, 0.3673], ["N", 0.3333, 0.5, 0.3673], ["N", 0.5, 0.8333, 0.3673], ["N", 0.5, 0.3333, 0.3673], ["N", 0.6667, 0.6667, 0.3673], ["N", 0.8333, 1.0, 0.3673], ["N", 0.6667, 0.1667, 0.3673], ["N", 0.8333, 0.5, 0.3673], ["N", 0.0, 0.8333, 0.3673], ["N", 1.0, 0.3333, 0.3673], ["H", 0.3333, 1.0, 0.3453], ["H", 0.1667, 0.1667, 0.3453], ["H", 0.3333, 0.5, 0.3453], ["H", 0.5, 0.8333, 0.3453], ["H", 0.6667, 0.6667, 0.3453], ["H", 0.6667, 0.1667, 0.3453], ["H", 0.8333, 0.5, 0.3453], ["H", 0.0, 0.8333, 0.3453], ["H", 1.0, 0.3333, 0.3453], ["Ga", 0.0025, 0.4987, 0.9984], ["Ga", 0.165, 0.8306, 0.0014], ["Ga", 0.0031, 0.0043, 0.9998], ["Ga", 0.1696, 0.3327, 0.0005], ["Ga", 0.3348, 0.6648, 0.0028], ["Ga", 0.3328, 0.166, 0.9998], ["Ga", 0.5046, 0.5028, 0.002], ["Ga", 0.6714, 0.8345, 0.0004], ["Ga", 0.4957, 0.9984, 0.9989], ["Ga", 0.6633, 0.3308, 0.0006], ["Ga", 0.8315, 0.664, 0.9988], ["Ga", 0.8315, 0.1654, 0.9988], ["N", 0.1658, 0.6632, 0.0146], ["N", 0.3314, 0.9993, 0.0141], ["N", 0.1686, 0.1669, 0.0145], ["N", 0.3349, 0.4991, 0.015], ["N", 0.5036, 0.8352, 0.0133], ["N", 0.498, 0.3328, 0.0142], ["N", 0.6708, 0.6695, 0.015], ["N", 0.8359, 0.0029, 0.0138], ["N", 0.6648, 0.1622, 0.0136], ["N", 0.8352, 0.4988, 0.0127], ["N", 0.9982, 0.8334, 0.0126], ["N", 1.0, 0.3309, 0.0127], ["Ga", 0.1658, 0.6656, 0.0563], ["Ga", 0.3335, 0.0004, 0.0559], ["Ga", 0.1672, 0.1667, 0.0561], ["Ga", 0.3334, 0.4995, 0.0566], ["Ga", 0.5013, 0.8346, 0.0558], ["Ga", 0.4994, 0.3329, 0.0561], ["Ga", 0.6677, 0.6675, 0.0563], ["Ga", 0.8339, 0.001, 0.0557], ["Ga", 0.6664, 0.1655, 0.0556], ["Ga", 0.834, 0.5002, 0.0552], ["Ga", 0.9991, 0.8334, 0.0554], ["Ga", 0.9998, 0.3329, 0.0553], ["N", 0.0, 0.5, 0.0698], ["N", 0.1667, 0.8333, 0.0698], ["N", 0.0, 0.0, 0.0698], ["N", 0.1667, 0.3333, 0.0698], ["N", 0.3333, 0.6667, 0.0698], ["N", 0.3333, 0.1667, 0.0698], ["N", 0.5, 0.5, 0.0698], ["N", 0.6667, 0.8333, 0.0698], ["N", 0.5, 0.0, 0.0698], ["N", 0.6667, 0.3333, 0.0698], ["N", 0.8333, 0.6667, 0.0698], ["N", 0.8333, 0.1667, 0.0698], ["Ga", 0.0, 0.5, 0.112], ["Ga", 0.1667, 0.8333, 0.112], ["Ga", 0.0, 0.0, 0.112], ["Ga", 0.1667, 0.3333, 0.112], ["Ga", 0.3333, 0.6667, 0.112], ["Ga", 0.3333, 0.1667, 0.112], ["Ga", 0.5, 0.5, 0.112], ["Ga", 0.6667, 0.8333, 0.112], ["Ga", 0.5, 0.0, 0.112], ["Ga", 0.6667, 0.3333, 0.112], ["Ga", 0.8333, 0.6667, 0.112], ["Ga", 0.8333, 0.1667, 0.112], ["N", 0.1667, 0.6667, 0.1258], ["N", 0.3333, 1.0, 0.1258], ["N", 0.1667, 0.1667, 0.1258], ["N", 0.3333, 0.5, 0.1258], ["N", 0.5, 0.8333, 0.1258], ["N", 0.5, 0.3333, 0.1258], ["N", 0.6667, 0.6667, 0.1258], ["N", 0.8333, 1.0, 0.1258], ["N", 0.6667, 0.1667, 0.1258], ["N", 0.8333, 0.5, 0.1258], ["N", 0.0, 0.8333, 0.1258], ["N", 1.0, 0.3333, 0.1258], ["Ga", 0.1667, 0.6667, 0.168], ["Ga", 0.3333, 1.0, 0.168], ["Ga", 0.1667, 0.1667, 0.168], ["Ga", 0.3333, 0.5, 0.168], ["Ga", 0.5, 0.8333, 0.168], ["Ga", 0.5, 0.3333, 0.168], ["Ga", 0.6667, 0.6667, 0.168], ["Ga", 0.8333, 1.0, 0.168], ["Ga", 0.6667, 0.1667, 0.168], ["Ga", 0.8333, 0.5, 0.168], ["Ga", 0.0, 0.8333, 0.168], ["Ga", 1.0, 0.3333, 0.168], ["N", 0.0, 0.5, 0.1818], ["N", 0.1667, 0.8333, 0.1818], ["N", 0.0, 0.0, 0.1818], ["N", 0.1667, 0.3333, 0.1818], ["N", 0.3333, 0.6667, 0.1818], ["N", 0.3333, 0.1667, 0.1818], ["N", 0.5, 0.5, 0.1818], ["N", 0.6667, 0.8333, 0.1818], ["N", 0.5, 0.0, 0.1818], ["N", 0.6667, 0.3333, 0.1818], ["N", 0.8333, 0.6667, 0.1818], ["N", 0.8333, 0.1667, 0.1818], ["Ga", 0.0, 0.5, 0.2241], ["Ga", 0.1667, 0.8333, 0.2241], ["Ga", 0.0, 0.0, 0.2241], ["Ga", 0.1667, 0.3333, 0.2241], ["Ga", 0.3333, 0.6667, 0.2241], ["Ga", 0.3333, 0.1667, 0.2241], ["Ga", 0.5, 0.5, 0.2241], ["Ga", 0.6667, 0.8333, 0.2241], ["Ga", 0.5, 0.0, 0.2241], ["Ga", 0.6667, 0.3333, 0.2241], ["Ga", 0.8333, 0.6667, 0.2241], ["Ga", 0.8333, 0.1667, 0.2241], ["N", 0.1667, 0.6667, 0.2379], ["N", 0.3333, 1.0, 0.2379], ["N", 0.1667, 0.1667, 0.2379], ["N", 0.3333, 0.5, 0.2379], ["N", 0.5, 0.8333, 0.2379], ["N", 0.5, 0.3333, 0.2379], ["N", 0.6667, 0.6667, 0.2379], ["N", 0.8333, 1.0, 0.2379], ["N", 0.6667, 0.1667, 0.2379], ["N", 0.8333, 0.5, 0.2379], ["N", 0.0, 0.8333, 0.2379], ["N", 1.0, 0.3333, 0.2379], ["H", 0.3333, 1.0, 0.2599], ["H", 0.1667, 0.1667, 0.2599], ["H", 0.3333, 0.5, 0.2599], ["H", 0.5, 0.8333, 0.2599], ["H", 0.6667, 0.6667, 0.2599], ["H", 0.6667, 0.1667, 0.2599], ["H", 0.8333, 0.5, 0.2599], ["H", 0.0, 0.8333, 0.2599], ["H", 1.0, 0.3333, 0.2599], ["O", 0.662, 0.2385, 0.8175], ["O", 0.5032, 0.9917, 0.6446], ["O", 0.7161, 0.8897, 0.7998], ["O", 0.3084, 0.1479, 0.9599], ["O", 0.9691, 0.9931, 0.6472], ["Ti", 0.1218, 0.2896, 0.8197], ["O", 0.8727, 0.331, 0.7436], ["O", 0.9912, 0.6553, 0.8968], ["O", 0.8172, 0.0339, 0.6878], ["Ti", 0.8352, 0.469, 0.7302], ["Ti", 0.6183, 0.064, 0.8846], ["Ti", 0.0532, 0.117, 0.7688], ["O", 0.8118, 0.8387, 0.9131], ["O", 0.3947, 0.4905, 0.759], ["Ti", 0.5891, 0.5257, 0.7522], ["O", 0.207, 0.6538, 0.9144], ["Ti", 0.6783, 0.6756, 0.9382], ["Ga", 0.1454, 0.7209, 0.7368], ["Ti", 0.2709, 0.1548, 0.8654], ["O", 0.477, 0.4162, 0.7181], ["O", 0.5742, 0.1465, 0.9148], ["Ti", 0.8504, 0.0042, 0.9375], ["O", 0.4334, 0.3338, 0.8709], ["O", 0.3755, 0.559, 0.8639], ["O", 0.95, 0.8803, 0.7025], ["O", 0.9572, 0.9282, 0.7689], ["O", 0.5312, 0.8051, 0.6905], ["Ti", 0.7358, 0.8695, 0.8794], ["O", 0.3159, 0.3865, 0.9149], ["Ti", 0.3027, 0.3661, 0.7274], ["O", 0.7754, 0.447, 0.6919], ["O", 0.9476, 0.2977, 0.6906], ["O", 0.5088, 0.4956, 0.6466], ["O", 0.1454, 0.2201, 0.8585], ["O", 0.4809, 0.0521, 0.8607], ["Ti", 0.4646, 0.6137, 0.672], ["O", 0.2793, 0.1392, 0.908], ["O", 0.2029, 0.4581, 0.8014], ["O", 0.9228, 0.1083, 0.7386], ["O", 0.3131, 0.9139, 0.912], ["O", 0.8322, 0.678, 0.6453], ["O", 0.1061, 0.2869, 0.6423], ["Ti", 0.4809, 0.1041, 0.8246], ["O", 0.0537, 0.5731, 0.7107], ["Ti", 0.6492, 0.9808, 0.6673], ["Ga", 0.3624, 0.5235, 0.9441], ["Ti", 0.8054, 0.5246, 0.8915], ["O", 0.379, 0.6504, 0.6443], ["O", 0.6867, 0.3648, 0.6437], ["O", 0.9758, 0.4744, 0.6433], ["O", 0.4752, 0.7719, 0.7569], ["O", 0.6857, 0.8567, 0.6446], ["Ti", 0.6365, 0.7139, 0.8149], ["O", 0.3246, 0.8289, 0.7201], ["O", 0.2086, 0.1686, 0.7433], ["O", 0.6602, 0.5484, 0.9035], ["Ti", 0.9118, 0.7999, 0.7403], ["Ti", 0.1783, 0.8057, 0.8842], ["O", 0.1589, 0.1675, 0.8013], ["O", 0.3047, 0.0486, 0.6959], ["O", 0.5592, 0.8687, 0.869], ["O", 0.8112, 0.151, 0.9575], ["Ti", 0.461, 0.4896, 0.8887], ["O", 0.2559, 0.7444, 0.8561], ["O", 0.0077, 0.4798, 0.9587], ["O", 0.7122, 0.8495, 0.9606], ["Ti", 0.8295, 0.3412, 0.8341], ["Ti", 0.8095, 0.1466, 0.7226], ["Ga", 0.3979, 0.0899, 0.9329], ["Ti", 0.3477, 0.011, 0.6599], ["O", 0.3366, 0.6606, 0.9626], ["O", 0.9355, 0.6442, 0.7475], ["O", 0.0124, 0.048, 0.9606], ["O", 0.7998, 0.6528, 0.9596], ["O", 0.3015, 0.4942, 0.6957], ["O", 0.62, 0.5781, 0.7927], ["O", 0.9297, 0.4368, 0.8011], ["Ti", 0.1876, 0.1986, 0.9344], ["O", 0.1677, 0.944, 0.8688], ["O", 0.625, 0.2921, 0.9629], ["O", 0.6609, 0.662, 0.6839], ["O", 0.5202, 0.5411, 0.9631], ["O", 0.343, 0.1433, 0.83], ["O", 0.1262, 0.8828, 0.7371], ["Ti", 0.4997, 0.8866, 0.7222], ["O", 0.8055, 0.4658, 0.8553], ["O", 0.9879, 0.3075, 0.8423], ["O", 0.8182, 0.4028, 0.9155], ["O", 0.9852, 0.2319, 0.7886], ["Ga", 0.7257, 0.2455, 0.9405], ["O", 0.3616, 0.156, 0.6417], ["Ti", 0.2959, 0.7926, 0.9441], ["O", 0.0241, 0.3632, 0.9004], ["Ga", 0.3359, 0.6057, 0.7771], ["O", 0.7331, 0.0145, 0.908], ["O", 0.6778, 0.4241, 0.75], ["O", 0.4447, 0.9682, 0.9598], ["Ga", 0.6823, 0.5189, 0.6647], ["O", 0.5093, 0.6482, 0.9165], ["O", 0.7754, 0.2001, 0.8685], ["Ti", 0.9678, 0.206, 0.8775], ["Ti", 0.0286, 0.5063, 0.9207], ["O", 0.6781, 0.7167, 0.853], ["O", 0.456, 0.7045, 0.8117], ["O", 0.2102, 0.3461, 0.9614], ["Ti", 0.8366, 0.3502, 0.6626], ["O", 0.793, 0.1731, 0.6446], ["O", 0.1763, 0.6172, 0.7661], ["O", 0.1584, 0.7932, 0.9624], ["O", 0.8702, 0.013, 0.8622], ["Ga", 0.8259, 0.8239, 0.668], ["Ti", 0.5833, 0.9161, 0.7824], ["Ti", 0.0067, 0.1609, 0.6688], ["O", 0.4692, 0.9624, 0.8016], ["Ga", 0.1154, 0.4521, 0.7057], ["O", 0.2012, 0.8642, 0.6445], ["Ti", 0.0326, 0.4133, 0.7744], ["Ti", 0.4032, 0.7218, 0.8513], ["O", 0.0195, 0.1336, 0.9126], ["Ti", 0.1551, 0.0292, 0.7129], ["O", 0.139, 0.3809, 0.7404], ["O", 0.7193, 0.6957, 0.7403], ["O", 0.653, 0.0262, 0.7501], ["O", 0.1386, 0.1811, 0.6934], ["O", 0.6113, 0.0627, 0.6995]]}, "definitions": "The barrier for holes is the channel's valence edge less the insulator's, and that for electrons is the insulator's conduction edge less the channel's. By our own rule, the glass's valence edge passes over one filled level for every 20 anions, which in oxides usually puts it 0.2 to 0.7 eV under the highest, and with nitrogen can put it further. Its conduction edge passes over up to as many empty levels that are spread over fewer than ten atoms.", "run_times": ["r²SCAN and HSE06 on the channel's crystal (4 atoms): 11 s on 16 vCPUs (Intel Xeon).", "melt, quench and vibrations of the glass with PET-MAD, 6 runs (116 atoms): 2,723 to 2,980 s each on 4 vCPUs (AMD EPYC).", "r²SCAN relaxation of the glass in the DFT code, 6 runs (116 atoms): 163 to 1,344 s each on 16 vCPUs (AMD EPYC).", "levels of the glass in the DFT code, once with HSE06 and twice with dielectric-dependent PBE0, 6 runs (116 atoms): 419 to 991 s each on 16 vCPUs (AMD EPYC, Intel Xeon).", "melt and quench of the insulator on the channel with PET-MAD, 10 runs (293 atoms): 1,425 to 4,630 s each on 16 vCPUs (AMD EPYC).", "r²SCAN relaxation of the stack in the DFT code, 10 runs (383 atoms): 348 to 1,400 s each on 16 vCPUs (AMD EPYC, Intel Xeon)."]}